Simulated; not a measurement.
{"formula": "TiTaPd4", "space_group": "P4/mmm", "property": "Bader charges", "method": {"name": "r²SCAN, with Bader's analysis of the density", "program": "our DFT code", "known_error": "In our tests on over 100 crystals, our DFT code's and VASP's mean charges of an element differed by 0.01 e in the median, and by about 0.3 e at most, in perchlorates, where our DFT code's match a calculation with all the electrons."}, "notes": ["A Bader charge is not an oxidation state: in a salt it's usually smaller, and in an alloy it also counts how the atoms share the space.", "Our own script averages the atoms' charges, and gives any maximum of the density on a bond between two like atoms of a non-metal or metalloid to those atoms.", "Electrons between the atoms, as in an electride, count as an atom's unless the density has a maximum there.", "The values leave out spin–orbit coupling."], "values": {"mean_charges_e": {"Ti": 1.56, "Ta": 1.58, "Pd": -0.79}, "mean_basin_volumes_Å3": {"Ti": 9.8, "Ta": 12.9, "Pd": 17.6}}, "structure": {"cell": {"a": 3.316, "c": 8.475}, "sites": [["Ti", "1a", 0, 0, 0], ["Ta", "1d", 0.5, 0.5, 0.5], ["Pd", "2g", 0, 0, 0.3387], ["Pd", "2h", 0.5, 0.5, 0.16]], "relaxed_in": "r²SCAN", "starting_structure": "a calculated one from the Alexandria database"}, "ground_state": {"method": "r²SCAN", "program": "our DFT code", "energy_above_hull_meV_per_atom": 13, "magnetic_order": "none"}, "notes_on_the_results": {"notes": ["The remaining notes are on the crystal's structure and ground state.", "The crystal's relaxation began in space group Pmmm with 6 atoms in the primitive cell, and ended within 0.03 Å of the higher symmetry of space group P4/mmm."]}, "run_times": {"this_property": ["Our DFT code, r²SCAN single point with Bader charges (6 atoms, 968 k-points): 20 s on 4 vCPUs (AMD EPYC)."]}}